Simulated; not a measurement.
{"formula": "HgCd3Te4", "space_group": "P-43m", "property": "Seebeck coefficient against doping and temperature", "of": {"carriers": "holes"}, "method": {"name": "Boltzmann equation at a constant relaxation time, on r²SCAN's bands with spin–orbit coupling and without rVV10", "program": "The DFT code and BoltzTraP2 26.3.1", "known_error": "In our tests on 18 doped crystals with gaps under 1 eV in r²SCAN, it missed 76 measured coefficients by 24 μV/K in the median, and nine in ten by under 100."}, "notes": ["BoltzTraP2 interpolated the bands from 55 k-points that symmetry leaves distinct, and misses further points near the edges by about 1 meV.", "The undoped values hang on the gap, and the coefficient above all on the assumption that electrons and holes have the same relaxation time. At 300 and 600 K they hold only for a perfect crystal, since a real one's defects can outnumber so few carriers. At 300 K the coefficient can be tens of μV/K off, since the sums count no state over 18 kT from the Fermi level.", "Each mass is that of one parabolic band with as many holes and the same conductivity or Seebeck coefficient. Those are of the holes alone, and count the undoped crystal's own among them.", "While one sign of carrier conducts, the coefficient depends on how the relaxation time changes with energy, and not on its length. The second set of values has scattering in proportion to the density of states, which in doped crystals missed measurements by more, nearly always falling short, and sometimes had the wrong sign.", "Doping only moves the Fermi level in the static crystal's bands, which is crude at 10²¹ per cm³. Phonon drag and polarons are left out, and whether the crystal can be so doped or so heated isn't calculated.", "The remaining notes are on the crystal's structure and ground state.", "The ground state's two gaps alone don't show whether spin–orbit coupling has inverted the bands.", "Without spin–orbit coupling, a narrow gap in r²SCAN+rVV10 of a compound of Sb, Te, Hg or Tl can be too wide as well as too narrow.", "With spin–orbit coupling a gap in r²SCAN+rVV10 is usually too narrow, unless the bands are inverted, so it needn't be nearer the real one than the gap without."], "caution": "Some of these results are doubtful; see the notes after them.", "values": {"net_doping_per_cm3": [1e+18, 1e+19, 1e+20, 1e+21], "seebeck_coefficient_microvolt_per_K": {"300 K": [458, 264, 101, 30], "600 K": [513, 356, 173, 61], "900 K": [-13, 388, 226, 91]}, "seebeck_coefficient_with_scattering_by_density_of_states_microvolt_per_K": {"300 K": [404, 213, 65, 8], "600 K": [-154, 284, 121, 20], "900 K": [-297, -94, 155, 35]}, "conductivity_over_relaxation_time_1e18_per_ohm_m_s": {"300 K": [0.054, 0.54, 5.1, 39], "600 K": [0.052, 0.5, 4.8, 39], "900 K": [0.16, 0.48, 4.6, 38]}, "undoped_seebeck_coefficient_microvolt_per_K": {"300 K": -626, "600 K": -305, "900 K": -201}, "undoped_seebeck_coefficient_with_scattering_by_density_of_states_microvolt_per_K": {"300 K": -792, "600 K": -384, "900 K": -251}, "undoped_conductivity_over_relaxation_time_1e18_per_ohm_m_s": {"300 K": 9.3e-05, "600 K": 0.028, "900 K": 0.22}, "undoped_carriers_of_each_sign_per_cm3": {"300 K": 190000000000000.0, "600 K": 6.7e+16, "900 K": 6.6e+17}, "fermi_level_below_the_valence_band_top_eV": {"300 K": [-0.07, -0.01, 0.09, 0.38], "600 K": [-0.2, -0.08, 0.07, 0.37], "900 K": [-0.33, -0.18, 0.02, 0.36]}, "conductivity_mass_in_electron_masses": {"300 K": [0.52, 0.53, 0.56, 0.72], "600 K": [0.56, 0.56, 0.58, 0.73], "900 K": [0.6, 0.6, 0.62, 0.74]}, "seebeck_mass_in_electron_masses": {"300 K": [0.76, 0.76, 0.79, 1.0], "600 K": [0.79, 0.8, 0.82, 1.0], "900 K": [0.84, 0.84, 0.86, 1.1]}, "highest_power_factor_over_relaxation_time_1e10_W_per_m_K2_s": {"300 K": 5.3, "600 K": 15, "900 K": 32}, "doping_at_that_power_factor_per_cm3": {"300 K": 6e+19, "600 K": 2e+20, "900 K": 1e+21}, "seebeck_coefficient_at_that_power_factor_microvolt_per_K": {"300 K": 128, "600 K": 126, "900 K": 91}, "with_a_coefficient_of_at_least_100_microvolt_per_K": {"highest_power_factor_over_relaxation_time_1e10_W_per_m_K2_s": {"900 K": 31}, "doping_at_that_power_factor_per_cm3": {"900 K": 8e+20}, "seebeck_coefficient_at_that_power_factor_microvolt_per_K": {"900 K": 101}}, "gap_of_these_bands_eV": 0.49}, "structure": {"cell": {"a": 6.519}, "sites": [["Hg", "1a", 0, 0, 0], ["Cd", "3c", 0, 0.5, 0.5], ["Te", "4e", 0.2506, 0.2506, 0.2506]], "relaxed_in": "r²SCAN+rVV10", "starting_structure": "an ordered model of a disordered alloy, made by putting other elements into a structure from the Materials Project or the Crystallography Open Database and relaxing it with the learned potential PET-OMat"}, "ground_state": {"method": "r²SCAN+rVV10", "program": "dft", "energy_above_hull_meV_per_atom": 4, "magnetic_order": "none"}, "notes_on_the_results": {"notes": ["The undoped crystal's own electrons and holes change the coefficient by 10 μV/K or more up to 10¹⁸ per cm³ at 600 K and up to 10¹⁹ at 900 K, and the second set's often at heavier doping and lower temperature too. Those values, of which some even have their sign reversed, hang on the gap, and on giving electrons and holes the same relaxation time. r²SCAN usually makes a gap too narrow. HSE06 gives these bands a gap of 0.82 eV.", "The bands have a gap of 0.49 eV, against a gap of 0.74 eV without spin–orbit coupling.", "Within 0.3 eV of their top, the valence bands have maxima at Γ (one valley, shared by 2 bands).", "The highest power factor is sought among the dopings of 10¹⁷ to 10²¹ per cm³ that give the coefficient the carriers' own sign, and leave the Fermi level within 0.5 eV of the gap. At 900 K it is still rising at one of those limits. At 900 K its coefficient is under 100 μV/K in size, so the carriers' own conduction of heat would leave a poor thermoelectric."]}, "run_times": {"this_property": ["r²SCAN single point, 2 runs (8 atoms): 6 s (32 k-points) and 10 s (128 k-points) on 4 vCPUs (AMD EPYC).", "r²SCAN single point with band energies, 2 runs (8 atoms, 5×5×5 k-mesh): 9 s (bands at 2 k-points) and 16 s (bands at 36 k-points) on 4 vCPUs (AMD EPYC).", "r²SCAN+SOC single point with band energies, 4 runs (8 atoms, 5×5×5 k-mesh): from 12 s (bands at 7 k-points) to 30 s (bands at 46 k-points) on 16 vCPUs (AMD EPYC), summing to 74 s.", "BoltzTraP2, band interpolation and Boltzmann transport (8 atoms, 10 bands, 55 irreducible k-points): 4 s on 4 vCPUs (AMD EPYC).", "BoltzTraP2, band interpolation and search for valleys (8 atoms, 10 bands, 55 irreducible k-points): 4 s on 4 vCPUs (AMD EPYC).", "Together these used 23 vCPU-minutes."]}}